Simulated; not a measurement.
{"material": "amorphous In₆₅Hf₂₄Zr₁₁ oxide", "nominal_atomic_percent": {"Hf": 8.97, "In": 24.3, "O": 62.62, "Zr": 4.11}, "how_its_cells_were_made": "The learned potential PET-MAD-S 1.6 cooled 6 melts of about 99 atoms (starting temperature 4100 to 4500 K) at 95 to 280 K/ps, with its pressure corrected to DFT's, to 45% of their starting temperature, and then to 300 K in a few ps. VASP, in r²SCAN+rVV10 without spin, then relaxed each glass's atoms and volume at 0 K. Springs kept the hot anions from pairing. So fast a quench leaves more disorder than a real glass has, and the composition may really crystallise or unmix.", "cell": "Number 4 of 6. One cell's values scatter about the glass's.", "atoms_in_the_cell": {"Hf": 9, "In": 24, "O": 62, "Zr": 4}, "structure": {"method": "A learned potential's quench, last relaxed in r²SCAN+rVV10 by our DFT code.", "cubic_cell_side_angstrom": 10.877, "positions_angstrom": {"Hf": [[3.28, 3.23, 2.19], [2.11, 3.43, 8.28], [7.46, 7.35, 9.82], [3.97, 0.36, 6.83], [7.08, 10.5, 7.45], [10.05, 5.38, 3.86], [10.5, 1.37, 9.46], [6.38, 5.94, 2.63], [3.03, 10.81, 3.68]], "In": [[9.71, 7.01, 1.18], [7.18, 0.46, 4.66], [7.33, 0.24, 10.81], [7.37, 5.75, 6.15], [8.44, 8.32, 3.98], [4.91, 3.49, 5.28], [9.42, 8.28, 6.94], [4.85, 4.38, 10.61], [9.7, 5.12, 8.51], [2.77, 6.54, 2.34], [4.5, 8.83, 9.6], [2.07, 5.22, 5.27], [5.3, 8.62, 1.62], [0.69, 8.68, 3.85], [0.81, 0.39, 6.49], [1.95, 9.35, 0.88], [2.91, 1.05, 10.24], [0.53, 3.87, 0.68], [2.09, 6.43, 10.08], [10.41, 9.29, 9.71], [4.45, 6.15, 7.58], [9.77, 2.8, 6.0], [1.94, 8.4, 7.06], [6.83, 2.84, 7.75]], "O": [[3.56, 7.63, 0.59], [7.95, 9.06, 8.45], [6.07, 2.14, 4.01], [8.0, 1.38, 6.41], [9.32, 3.44, 3.86], [0.47, 2.35, 7.53], [6.51, 6.89, 0.82], [3.41, 4.22, 3.99], [1.05, 10.73, 10.43], [5.62, 7.09, 9.07], [1.09, 10.86, 2.84], [0.78, 4.97, 9.16], [0.1, 4.6, 5.56], [10.28, 10.79, 8.06], [5.75, 4.6, 6.93], [1.08, 6.48, 3.82], [4.89, 4.65, 1.78], [3.12, 6.9, 6.03], [8.33, 6.6, 7.97], [9.2, 6.79, 5.33], [1.27, 2.81, 2.4], [0.73, 7.77, 0.21], [2.44, 8.7, 2.81], [4.77, 9.84, 3.2], [2.29, 10.37, 7.72], [9.96, 8.66, 2.64], [4.52, 6.84, 3.34], [7.06, 2.02, 0.97], [9.35, 0.22, 10.6], [3.72, 1.44, 2.72], [8.9, 8.38, 10.79], [0.37, 9.17, 5.79], [7.51, 4.44, 1.7], [3.81, 2.66, 0.29], [3.02, 7.65, 8.67], [5.27, 1.92, 6.65], [2.31, 5.05, 0.95], [5.15, 10.15, 8.15], [5.76, 10.28, 5.74], [3.47, 4.94, 9.18], [8.75, 5.63, 10.42], [8.5, 4.09, 7.01], [8.49, 6.4, 2.92], [5.9, 7.27, 6.15], [2.7, 1.06, 5.35], [6.57, 3.88, 9.61], [10.59, 5.3, 1.91], [6.32, 9.33, 10.79], [8.3, 9.58, 5.66], [0.13, 7.87, 8.22], [6.67, 4.72, 4.29], [9.73, 2.62, 1.18], [10.71, 1.33, 4.9], [3.73, 10.23, 0.16], [8.52, 0.93, 3.11], [1.25, 2.49, 10.12], [3.27, 1.81, 8.35], [7.11, 1.04, 8.89], [3.31, 9.49, 5.43], [9.4, 3.06, 9.35], [3.02, 4.07, 6.68], [6.54, 8.06, 3.4]], "Zr": [[8.13, 3.57, 0.01], [7.53, 2.83, 2.89], [10.58, 1.52, 2.9], [4.86, 8.31, 4.82]]}}, "density": {"method": "The volume that VASP's r²SCAN+rVV10 gave after the learned potential's quench.", "known_error": "It was 4% from the measured density (root mean square) in 45 oxide glasses and dense films.", "g_per_cm3": 7.38}, "thermal_conductivity": {"method": "Calculated by the harmonic theory of Allen and Feldman, in r²SCAN+rVV10 without spin, by our plane-wave PAW DFT code. That relaxed the cell's atoms again at its volume, to 0.003 eV/Å, and found its force constants by perturbation theory, at 500 eV and Γ. They were interpolated to 4×4×4 wavevectors, with the long-ranged forces of the Born charges. A mode's diffusivity sums its couplings to the others by the heat flux, and we gave that sum's delta function a Gaussian's standard deviation of 1 meV, which is four spacings of the lower half of the modes. The modes have Bose–Einstein statistics, and the structure is frozen at every temperature. Anharmonicity, the long free paths of sound waves, any electrons' heat and a film's interfaces are left out.", "known_error": "It usually reads low, and it failed its check on films. For about 55 bulk oxide glasses at room temperature, it gave a median 0.8 of the measured value, and 0.65 to 1.1 for eight in ten. About a quarter of those were measured as diffusivities, which we multiplied by our own heat capacities. For 19 oxide and nitride films the median was 0.8 too, but that range was 0.5 to 1.6, and it predicted the changes between one laboratory's films no better than assuming none. In–Zn and In–Ga–Zn oxides read 0.45 to 0.75, and no oxide of Hf or Zr could be checked. Other temperatures are nearly unchecked, and the cold values can be much lower still, as Si₃N₄'s was at 100 K.", "at_300_k_w_per_m_k": 0.813, "along_x_y_and_z_at_300_k_w_per_m_k": [0.79, 0.81, 0.839], "by_temperature_w_per_m_k": {"100 K": 0.439, "150 K": 0.586, "200 K": 0.691, "250 K": 0.763, "300 K": 0.813, "400 K": 0.874, "500 K": 0.906, "600 K": 0.926}}, "dielectric_response": {"method": "Perturbation theory in r²SCAN+rVV10 by our DFT code, on a shifted 2×2×2 mesh, with the ions' part from the harmonic modes at Γ. One soft mode can dominate that part in a cell.", "known_error": "These weren't themselves checked against measurements. In 356 oxide cells both constants were a median 2% above those of a method in VASP, whose static constant erred by about 25% against measured oxides. That one was 1.6 to 1.8 times too high for five of nine films with much La or Zr, and only 0.4 to 0.6 of the four highest measured constants, those of Nb₂O₅, SrTa₂O₆, LaLuO₃ and a bismuth borate.", "electronic_dielectric_constant": 4.43, "static_dielectric_constant": 19.0, "mean_born_charges_e": {"Hf": 4.93, "In": 3.33, "O": -2.32, "Zr": 4.97}}, "notes_on_the_results": {"remarks": ["2 of the 6 melts showed Bragg peaks at first, and ended amorphous only when cooled again, faster."]}, "run_times": ["r²SCAN+rVV10 relaxation, perturbation theory with a field and Allen–Feldman sums in our DFT code (99 atoms): 646 s on 16 vCPUs (AMD EPYC)."]}